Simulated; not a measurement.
{"formula": "ThCd2Sn", "space_group": "P4/mmm", "property": "Mössbauer parameters", "of": {"nucleus": "119Sn"}, "method": {"name": "r²SCAN", "program": "dft", "known_error": "In our tests its isomer shifts missed 27 measured ones by 0.12 mm/s on average, and its splittings were typically a quarter off, and too large for tin(II)."}, "notes": ["The parameters are for atoms at rest. Velocities are for the γ ray of 23.87 keV. The splitting has the sign of eQVzz, for the excited level's tabulated quadrupole moment Q of −132 mb (Stone, IAEA, INDC(NDS)-0833, 2021).", "The isomer shift is against CaSnO₃ or SnO₂, from the density at the nucleus by a straight line that is fitted to the measured shifts of 27 sites. How well it ranks similar crystals hasn't been tested.", "Spin–orbit coupling is left out, which can move the gradients at and beside Th and Sn. In our tests it moved some heavy elements' by next to nothing, and Bi's in Bi₂Se₃ by over half."], "structure": {"cell": {"a": 4.577, "c": 4.947}, "sites": [["Th", "1a", 0, 0, 0], ["Cd", "2e", 0, 0.5, 0.5], ["Sn", "1c", 0.5, 0.5, 0]], "relaxed_in": "r²SCAN", "starting_structure": "a calculated one from the Open Quantum Materials Database"}, "values": {"sites": {"Sn": {"isomer_shift_mm_per_s": 2.18, "quadrupole_splitting_mm_per_s": -2.35, "Vzz_1e21_V_per_m2": 28.3, "asymmetry": 0, "Vzz_axis": "along c"}}}, "ground_state": {"method": "r²SCAN", "program": "dft", "energy_above_hull_meV_per_atom": 22, "magnetic_order": "none"}, "notes_on_the_results": {"notes": ["By Löwdin's projections, Sn's valence shell holds 1.51 s and 3.19 p electrons, of which the p orbital along the axis of Vzz holds 0.96 electrons, and the two across it 1.11 each on average. These counts move charge from anions to cations, so they compare only between sites with like neighbours, and to about 0.03 electron. In our tests an imbalance of under 0.2 electron followed the gradient poorly. In a few test crystals an s electron was worth about +3.6 mm/s of shift, and a p electron −0.4."]}, "run_times": {"this_property": ["r²SCAN single point with electric field gradients (4 atoms, 9,248 k-points): 18 s on 16 vCPUs (Intel Xeon).", "r²SCAN single point with electric field gradients (4 atoms, 3,718 k-points): 51 s on 4 vCPUs (Intel Xeon).", "r²SCAN single point (4 atoms, 2,016 k-points): 22 s on 4 vCPUs (Intel Xeon).", "Together these used 9.7 vCPU-minutes."]}}